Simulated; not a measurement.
{"formula": "Ba2MgGa3", "space_group": "Imm2", "property": "plasma frequency and Fermi velocity", "method": {"name": "r²SCAN", "program": "The DFT code and BoltzTraP2 26.3.1", "known_error": "In our tests on 28 metals, its plasma frequencies missed the measured ones by 13% in the median and were mostly too high, most of all in the magnets Fe and FeSn, at 1.7 and 2.6 times the measured."}, "notes": ["BoltzTraP2 interpolated the bands from 484 irreducible k-points. The sums over the Fermi surface are at 300 K, without spin–orbit coupling. The plasma frequency is Drude's, unscreened. All electrons are taken to have one mean free path λ, which isn't calculated. Correlations that make electrons heavier are left out.", "These are the figures of the magnetic order that is given, and can change much with that order."], "caution": "The crystal's structure or ground state is in some doubt; see the notes after the results.", "values": {"plasma_frequency_eV": 2.22, "rms_fermi_velocity_1e5_m_per_s": 3.97, "resistivity_times_mean_free_path_1e-16_ohm_m2": 42.5, "lowest_plasma_frequency_eV": 1.41, "highest_plasma_frequency_eV": 3.08, "resistivity_times_mean_free_path_along_best_axis_1e-16_ohm_m2": 23.3, "resistivity_times_mean_free_path_along_worst_axis_1e-16_ohm_m2": 87.1, "spin_polarisation_of_current_percent": 25}, "structure": {"cell": {"a": 4.393, "b": 5.043, "c": 16.4}, "sites": [["Ba", "2a", 0, 0, 0], ["Ba", "2b", 0, 0.5, 0.2691], ["Mg", "2a", 0, 0, 0.5944], ["Ga", "2a", 0, 0, 0.4204], ["Ga", "2b", 0, 0.5, 0.6801], ["Ga", "2b", 0, 0.5, 0.8407]], "relaxed_in": "r²SCAN", "starting_structure": "a calculated one from the Alexandria database"}, "ground_state": {"method": "r²SCAN", "program": "dft", "energy_above_hull_meV_per_atom": 62, "magnetic_order": "ferrimagnetic", "kind_of_order_is_decided_in_this_method": false}, "notes_on_the_results": {"notes": ["The plasma frequency is 3.08 eV along a, 1.82 along c and 1.41 along b, with a root mean square of 2.22.", "The resistivity times λ is 23.3 × 10⁻¹⁶ Ω m² along a, 61.9 along c and 87.1 along b, with a harmonic mean of 42.5.", "The mean plasma frequency is 1.75 eV for the spin of the positive moments and 1.36 eV for the spin of the negative moments, which add in squares. In these sums the two spins have 0.26 and 0.10 states per eV and atom, with root-mean-square velocities of 3.68 and 4.64 × 10⁵ m/s. With one relaxation time, the current's spin polarisation is 25%, in favour of the spin of the positive moments.", "The remaining notes are on the crystal's structure and ground state.", "DFT often gives a metal weak moments that the real one lacks, so this one's may not be real."]}, "run_times": {"this_property": ["r²SCAN single point with band energies, 5 runs (6 atoms, 480 k-points, spin-polarised): from 20 s (bands at 80 k-points) to 73 s (bands at 192 k-points) on 16 vCPUs, summing to 3.6 min.", "BoltzTraP2, band interpolation and Boltzmann transport, 3 runs (6 atoms, 12 bands): from 4 s (80 irreducible k-points) to 6 s (192 irreducible k-points) on 4 vCPUs (Intel Xeon), summing to 15 s.", "Together these used 58 vCPU-minutes."]}}